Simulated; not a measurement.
{"material": "amorphous Nb₇₆Ti₂₄ oxide", "family": "optical oxide films and glasses", "design": {"base": "Nb", "second": "Ti", "second_percent": 24, "third": null, "third_percent": 0, "fourth": null, "fourth_percent": 0}, "nominal_atomic_percent": {"Nb": 22.49, "O": 70.41, "Ti": 7.1}, "method": "One cell of this glass, which learned potentials quenched from the melt and DFT then relaxed. One cell's values scatter about the glass's. Springs kept the hot anions from pairing. So fast a quench leaves more disorder than a real glass has, and the composition may really crystallise or unmix. VASP then calculated the cells in r²SCAN+rVV10 at one k-point, without spin. A cell counts as relaxed if no force is over 0.15 eV/Å. A learned potential proposes how the ions follow a strain or a field, and directions in which it slides are pinned. That can leave one cell's modulus a fifth too high. The moduli are Voigt's averages, an upper bound. Neighbours are counted within 1.32 times the cation's usual distance to its three nearest anions, and their means are over the cations. The mean bond length averages each kind of bond's median. The formation energy is from the elements' crystals and molecules, whose runs had their own cutoff and k-meshes, with no correction. The electrons' responses are plain r²SCAN's. The spectrum is of independent electrons on a finer mesh, with the empty bands raised by HSE06's shift. Tauc's line is fitted where α is 30,000 to 200,000 per cm, and no gap is given where it ends well below the cells' lowest transitions. The index is at 633 nm, from ε∞ in a finite field, with that spectrum's dispersion.", "check_against_measurements": {"summary": "Against measurements on dense films and bulk glasses of oxides and oxynitrides, this method's mean error, and its root-mean-square error in a change, were: density 1% low and 5% (45 cases); Young's modulus 18% low and 21% (29 cases); index 1% high and 3% (34 cases); dielectric constant κ 3% low and 37% (76 cases); Tauc gap 13% low and 23% (31 cases, and 1 with no value). Over amorphous materials of all sorts, they were 1% high and 2% for 50 bond lengths, and 1% high and 13% for 53 coordination numbers. No formation energy or thermal conductivity was compared.", "properties": {"density": {"bar": "met", "least_change_taken_as_resolved": "12%"}, "Young's modulus": {"bar": "missed, with an error in a change of 21% (23% among films), against a bar of 11% and 64% for predicting no change", "least_change_taken_as_resolved": "26%"}, "refractive index": {"bar": "missed, with an error in a change of 4.1% among films, against a bar of 3.5% and 19% for predicting no change", "least_change_taken_as_resolved": "7%"}, "dielectric constant κ": {"bar": "missed, with an error in a change of 37% (45% among films), against a bar of 15% and 90% for predicting no change", "least_change_taken_as_resolved": "57%"}, "Tauc gap": {"bar": "missed, with an error in a change of 23%, against a bar of 9% and 39% for predicting no change", "least_change_taken_as_resolved": "26%"}, "mean bond length": {"bar": "missed, with an error in a change of 2.7% among films, against a bar of 2% and 22% for predicting no change", "least_change_taken_as_resolved": "4%"}, "mean coordination number": {"bar": "missed, with an error in a change of 13% (15% among films), against a bar of 10% and 69% for predicting no change", "least_change_taken_as_resolved": "17%"}}}, "atoms_in_the_cell": {"Nb": 22, "O": 69, "Ti": 7}, "density_g_per_cm3": 4.538, "youngs_modulus_gpa": 93.848, "mean_coordination": 5.655, "mean_bond_length_angstrom": 1.957, "formation_energy_ev_per_atom": -2.948, "bulk_modulus_gpa": 82.592, "shear_modulus_gpa": 35.803, "failures": [], "structure_from_the_learned_potential": {"cubic_cell_side_angstrom": 10.818, "positions_angstrom": {"Nb": [[9.484, 1.715, 7.621], [7.601, 1.885, 0.032], [8.833, 9.616, 6.662], [8.177, 4.129, 5.206], [9.857, 4.369, 1.765], [3.613, 7.955, 3.793], [10.192, 6.187, 7.008], [3.7, 0.227, 4.788], [2.141, 5.221, 5.653], [8.392, 6.447, 10.063], [2.243, 7.012, 9.127], [5.603, 9.327, 6.679], [9.258, 7.868, 2.513], [9.527, 0.259, 3.691], [5.01, 4.354, 0.913], [4.9, 8.041, 0.671], [3.243, 0.593, 10.804], [4.895, 2.935, 9.034], [1.265, 2.605, 4.255], [6.127, 1.859, 3.384], [6.309, 10.158, 9.587], [10.497, 9.425, 9.894]], "O": [[5.421, 0.189, 5.939], [5.861, 7.165, 6.778], [4.102, 9.081, 5.386], [0.091, 0.355, 2.379], [10.582, 1.611, 4.818], [9.822, 10.411, 8.168], [8.667, 4.895, 0.356], [9.649, 5.696, 8.742], [0.106, 8.372, 3.332], [9.953, 7.99, 6.851], [2.196, 4.402, 4.019], [4.871, 8.698, 2.349], [2.683, 3.207, 8.993], [1.943, 1.987, 0.672], [6.572, 1.471, 1.521], [3.837, 6.803, 8.235], [10.68, 0.458, 10.492], [10.372, 6.015, 2.171], [9.21, 3.312, 6.577], [6.392, 5.009, 5.154], [10.743, 8.75, 0.837], [4.612, 4.764, 9.642], [8.126, 7.055, 3.745], [8.445, 5.868, 6.107], [6.038, 1.287, 9.255], [9.103, 2.275, 1.123], [4.28, 2.356, 0.039], [5.626, 3.583, 2.506], [8.651, 2.25, 9.129], [2.443, 1.381, 3.667], [5.255, 7.025, 4.134], [9.855, 9.898, 5.104], [4.508, 2.339, 4.697], [3.975, 4.907, 6.354], [5.067, 0.377, 3.3], [1.833, 3.141, 6.138], [2.803, 0.599, 9.063], [7.326, 8.792, 5.629], [8.66, 9.645, 2.679], [6.837, 6.196, 9.127], [4.293, 2.345, 7.307], [4.804, 9.576, 8.305], [3.323, 7.836, 10.561], [0.233, 3.652, 0.249], [6.051, 4.009, 7.696], [1.344, 6.214, 7.464], [2.459, 7.613, 2.295], [8.761, 4.12, 3.45], [7.866, 10.791, 10.47], [2.624, 0.586, 6.254], [8.339, 7.335, 0.955], [4.817, 10.258, 0.112], [2.61, 9.71, 3.652], [6.403, 8.41, 10.417], [5.392, 6.196, 1.083], [3.17, 4.445, 1.161], [8.39, 0.681, 6.461], [6.475, 3.456, 10.574], [9.152, 8.183, 9.516], [7.967, 1.232, 3.627], [7.231, 9.62, 7.952], [0.143, 5.206, 5.542], [0.313, 3.085, 2.659], [0.504, 1.798, 7.956], [2.523, 6.916, 4.952], [1.656, 5.631, 10.133], [6.86, 2.717, 5.2], [2.215, 10.177, 0.881], [1.145, 8.616, 9.067]], "Ti": [[2.026, 3.811, 10.658], [5.154, 3.48, 5.966], [0.14, 1.638, 0.971], [6.785, 6.866, 5.054], [5.384, 5.811, 7.983], [1.36, 9.07, 2.217], [2.268, 1.91, 7.573]]}}, "structure_relaxed_by_dft": {"cubic_cell_side_angstrom": 10.842, "positions_angstrom": {"Nb": [[9.501, 1.714, 7.645], [7.618, 1.88, 0.037], [8.866, 9.638, 6.705], [8.215, 4.126, 5.215], [9.867, 4.388, 1.759], [3.658, 7.974, 3.8], [10.218, 6.194, 7.031], [3.719, 0.232, 4.789], [2.15, 5.235, 5.687], [8.363, 6.472, 10.075], [2.253, 7.046, 9.156], [5.626, 9.331, 6.674], [9.287, 7.912, 2.499], [9.548, 0.269, 3.716], [5.035, 4.354, 0.915], [4.928, 8.046, 0.66], [3.248, 0.588, 10.837], [4.883, 2.926, 9.055], [1.275, 2.622, 4.259], [6.138, 1.855, 3.396], [6.313, 10.184, 9.6], [10.496, 9.446, 9.946]], "O": [[5.462, 0.175, 5.91], [5.873, 7.193, 6.787], [4.112, 9.107, 5.393], [0.077, 0.367, 2.391], [10.597, 1.637, 4.825], [9.849, 10.446, 8.195], [8.67, 4.924, 0.352], [9.64, 5.737, 8.764], [0.115, 8.405, 3.35], [9.963, 7.999, 6.89], [2.18, 4.422, 4.039], [4.901, 8.712, 2.339], [2.674, 3.204, 8.998], [1.923, 1.987, 0.628], [6.596, 1.472, 1.532], [3.855, 6.828, 8.253], [10.679, 0.454, 10.524], [10.383, 6.04, 2.155], [9.22, 3.33, 6.617], [6.427, 5.021, 5.206], [10.74, 8.777, 0.863], [4.605, 4.746, 9.652], [8.16, 7.082, 3.738], [8.484, 5.886, 6.087], [6.061, 1.297, 9.299], [9.123, 2.295, 1.125], [4.279, 2.349, 0.037], [5.624, 3.572, 2.522], [8.684, 2.241, 9.166], [2.451, 1.394, 3.663], [5.304, 7.056, 4.149], [9.878, 9.934, 5.139], [4.52, 2.325, 4.732], [4.008, 4.914, 6.386], [5.046, 0.388, 3.27], [1.854, 3.153, 6.157], [2.83, 0.609, 9.09], [7.358, 8.8, 5.657], [8.67, 9.677, 2.703], [6.811, 6.191, 9.13], [4.297, 2.336, 7.325], [4.826, 9.622, 8.301], [3.329, 7.846, 10.59], [0.231, 3.676, 0.255], [6.057, 3.983, 7.724], [1.348, 6.246, 7.475], [2.484, 7.632, 2.315], [8.779, 4.121, 3.446], [7.875, 10.81, 10.507], [2.649, 0.59, 6.257], [8.352, 7.359, 0.953], [4.822, 10.262, 0.089], [2.615, 9.729, 3.667], [6.423, 8.419, 10.407], [5.411, 6.2, 1.061], [3.18, 4.427, 1.15], [8.402, 0.69, 6.483], [6.479, 3.466, 10.631], [9.14, 8.221, 9.552], [7.98, 1.233, 3.638], [7.248, 9.661, 7.963], [0.148, 5.194, 5.569], [0.325, 3.105, 2.658], [0.508, 1.781, 7.946], [2.598, 6.906, 4.973], [1.671, 5.645, 10.133], [6.874, 2.727, 5.205], [2.199, 10.204, 0.889], [1.127, 8.629, 9.123]], "Ti": [[2.029, 3.82, 10.677], [5.191, 3.478, 5.997], [0.131, 1.642, 0.981], [6.848, 6.889, 5.064], [5.368, 5.822, 7.95], [1.386, 9.099, 2.255], [2.272, 1.916, 7.575]]}}, "run_times": ["melt and quench on the learned potential PET-MAD-S 1.6 (with VASP's single points, to correct its pressure), 6 runs (98 atoms): 7,742 to 8,270 s each on 4 vCPUs (Intel Xeon).", "r²SCAN+rVV10 relaxation in VASP, 6 runs (98 atoms): 530 to 6,236 s each on 16 vCPUs (AMD EPYC, Intel Xeon).", "r²SCAN response to a field in VASP, 4 runs (98 atoms): 1,900 to 4,990 s each on 16 vCPUs (AMD EPYC, Intel Xeon).", "r²SCAN response to a field in VASP (again, by damped steps, as the Born charges had missed their sum rule), 3 runs (98 atoms): 5,955 to 6,965 s each on 16 vCPUs (AMD EPYC).", "r²SCAN+rVV10 force constants in VASP, 4 runs (98 atoms): 701 to 1,407 s each on 16 vCPUs (AMD EPYC).", "r²SCAN+rVV10 elastic constants in VASP, 6 runs (98 atoms): 934 to 2,077 s each on 16 vCPUs (AMD EPYC, Intel Xeon).", "HSE06 levels in VASP, 4 runs (98 atoms): 229 to 352 s each on 16 vCPUs (AMD EPYC, Intel Xeon).", "r²SCAN optical spectrum in VASP, 4 runs (98 atoms): 582 to 1,031 s each on 16 vCPUs (AMD EPYC, Intel Xeon)."]}